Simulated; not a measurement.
{"formula": "Co2TiO4", "space_group": "Imma", "property": "refractive index and optical absorption", "method": {"name": "r²SCAN+U by independent particles, moved to HSE06's gap, without excitons, local fields, phonons or spin–orbit coupling", "program": "dft", "known_error": "We have no test on magnets, and in our tests on 54 other crystals with direct gaps over 1.2 eV, it missed the refractive index measured below the gap by 3% on average."}, "notes": ["In a magnet one shift for all transitions is crude, and those within an ion's own shell, which colour many such crystals, are missing.", "The onsets share the error of HSE06's gap. In our tests on 44 magnetic insulators of 3d metals, HSE06 missed the measured gap, mostly an edge of absorption, by 0.7 eV on average, and was usually too wide.", "Coordinates of k are in the reciprocal axes of the conventional cell.", "The remaining notes are on the crystal's structure and ground state.", "In our tests on oxides, the gap in r²SCAN with a U missed measured ones by 0.5 eV on average, and was about as often too wide as too narrow.", "r²SCAN+U can choose the wrong magnetic order, or give one to a crystal that really has none."], "caution": "The crystal's structure or ground state is in some doubt; see the notes after the results.", "values": {"refractive_index_at_long_wavelengths": 2.21, "electronic_permittivity": 4.9, "refractive_index_at_589_nm": 2.33, "refractive_index_at_589_nm_by_polarisation": {"along a": 2.24, "along b": 2.33, "along c": 2.41}, "birefringence_at_long_wavelengths": 0.134, "birefringence_at_589_nm": 0.175, "abbe_number": null, "onset_of_direct_absorption_at_1_per_μm_eV": 2.93, "onset_above_band_gap_eV": 0.83, "onset_of_direct_absorption_at_10_per_μm_eV": 3.45, "direct_absorption_at_589_nm_per_μm": 0, "efficiency_of_an_ideal_solar_cell_0.5_μm_thick_by_direct_absorption_percent": 3.8}, "structure": {"cell": {"a": 5.912, "b": 5.987, "c": 8.576}, "sites": [["Co", "4c", 0.25, 0.25, 0.25], ["Co", "4e", 0, 0.25, 0.6365], ["Ti", "4a", 0, 0, 0], ["O", "8h", 0, 0.012, 0.2269], ["O", "8i", 0.2228, 0.25, 0.9991]], "relaxed_in": "r²SCAN+U (U = 2.3 eV on Co and 1.4 eV on Ti)", "starting_structure": "a calculated one from the Materials Project"}, "ground_state": {"method": "r²SCAN+U", "program": "dft", "energy_above_hull_meV_per_atom": 15, "magnetic_order": "ferrimagnetic"}, "notes_on_the_results": {"notes": ["Every transition is moved up by 0.87 eV, which makes the least direct gap 2.32 eV, as in HSE06. The band gap in HSE06 is 2.11 eV, and without a phonon or the flip of a spin nothing is absorbed between the two.", "The transition across r²SCAN+U's least direct gap, at the zone-boundary point k = (0, 0, 1), is forbidden or nearly so: its Kane energy 2|p|²/m is under 0.01 eV. The first transition at that point whose mean Kane energy is 1 eV or more lies 2.88 eV higher.", "Direct absorption that is under 1 per μm, but can still matter in a thick piece, begins at the least direct gap of 2.32 eV.", "Some polarisation reaches 1 per μm at 2.92 eV, and at 3.01 eV all of them do, a spread of 0.09 eV. By axis, it is first reached at 2.93 eV along a, 3.01 eV along b and 2.92 eV along c.", "Up to 9 eV, the mean ε₂, smoothed, has peaks of 3.2 at 3.7 eV, 4.2 at 5.3 eV, 5.6 at 7.6 eV and 5.4 at 8.6 eV.", "The mean index rises by 0.1080 from 656 to 486 nm, for an Abbe number of 12.3, which doesn't count, since the crystal absorbs at or near those wavelengths.", "Sunlight (AM1.5G) offers 12.4 mA/cm² above the band gap of 2.11 eV, of which a film 500 nm thick on a mirror, with no reflection at its front, absorbs 2.4 by direct transitions. With only the radiative loss of a perfect absorber with that gap, a film's efficiency would be 3.8%.", "The remaining notes are on the crystal's structure and ground state.", "The crystal lies 15 meV per atom above another structure of this formula, one built by analogy with a form of Mn₂TiO₄, in space group P4_322.", "In rougher runs, whose k-points may differ, another magnetic order has nearly the lowest one's energy, and a gap in r²SCAN+U that is about 0.4 eV wider."]}, "run_times": {"this_property": ["HSE06 single point with band energies (14 atoms, 48 k-points, bands at 3 k-points, spin-polarised): 64 s on 16 vCPUs (AMD EPYC).", "r²SCAN+U single point with independent-particle optics, 2 runs (14 atoms, 320 k-points, spin-polarised): 41 s (1 k-point for the optics, 48 empty bands) and 7.3 min (67 empty bands) on 16 vCPUs (AMD EPYC).", "Together these used 2.4 vCPU-hours."]}}